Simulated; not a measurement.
{"formula": "IrSiS", "space_group": "P2_1", "property": "dielectric response", "method": {"name": "r²SCAN perturbation theory, at 0 K", "program": "dft", "known_error": "In our tests against measurements, in r²SCAN, electronic permittivities over 5, in transition metals' compounds, were typically 16% too high (12 crystals), and static ones under 20 in those compounds were 13% off (10, mostly measured at room temperature)."}, "notes": ["In our tests on crystals that have gaps under 1.5 eV and no Pb or Bi, the electronic permittivity was up to 40% off.", "The indices and the reflectance, at normal incidence, hold well below the gap and above the vibrations, and the polarisability is by Clausius and Mossotti's relation. A single permittivity is a mean over directions, and the single index and the reflectance follow from the mean electronic permittivity. The principal indices are listed lowest first, and the birefringence is their spread.", "Tensors have x along a and y in the plane of a and b, and a Born tensor is that of the atom at its site's listed position, with a row for each direction of the field. An element's sites are numbered in the structure's order.", "The listed frequencies are harmonic, at Γ and transverse, with each degenerate set given once. Stability away from Γ wasn't calculated.", "The static permittivity is for a cell that keeps its shape, so it leaves out any part from a piezoelectric strain.", "The values leave out spin–orbit coupling."], "caution": "Some of these results are doubtful; see the notes after them.", "structure": {"cell": {"a": 5.876, "b": 5.864, "c": 5.974, "beta": 112.9}, "sites": [["Ir", "2a", 0.2221, 0, 0.4557], ["Ir", "2a", 0.2284, 0.5012, 0.956], ["Si", "2a", 0.162, 0.8666, 0.0631], ["Si", "2a", 0.3447, 0.3718, 0.3783], ["S", "2a", 0.1656, 0.6138, 0.5585], ["S", "2a", 0.3459, 0.1054, 0.877]], "relaxed_in": "r²SCAN", "starting_structure": "a calculated one from the Alexandria database"}, "values": {"static_permittivity": 19.0, "electronic_permittivity": 14.1, "ionic_permittivity": 4.92, "refractive_index": 3.75, "principal_refractive_indices": [3.726, 3.729, 3.8], "birefringence": 0.074, "reflectance_below_the_gap": 0.335, "electronic_polarisability_Å3_per_formula_unit": 9.21, "static_permittivity_tensor": [[19.2, 0, 0.4], [0, 18.3, 0], [0.4, 0, 19.5]], "electronic_permittivity_tensor": [[13.9, 0, 0], [0, 13.9, 0], [0, 0, 14.4]], "born_charges_e": [{"site": "Ir1", "mean": -4.04, "tensor": [[-4.96, 0.07, -0.13], [0.51, -3.66, -0.59], [-0.3, 0.34, -3.49]]}, {"site": "Ir2", "mean": -3.43, "tensor": [[-3.02, 0.01, -0.27], [-0.71, -3.25, -0.01], [0.55, -0.1, -4.03]]}, {"site": "Si1", "mean": 3.5, "tensor": [[3.85, 0, -0.68], [-0.21, 3.4, 0.18], [-0.54, 0.28, 3.25]]}, {"site": "Si2", "mean": 3.28, "tensor": [[3.41, -0.24, 0.02], [0.02, 3.09, 0.19], [-0.33, 0.32, 3.33]]}, {"site": "S1", "mean": 0.31, "tensor": [[0.4, -0.24, 0.55], [-0.24, 0.28, 0.39], [0.66, 0.13, 0.24]]}, {"site": "S2", "mean": 0.39, "tensor": [[0.33, -0.02, 0.52], [0.01, 0.13, 0], [-0.04, 0.18, 0.7]]}], "infrared_active_frequencies_cm-1": [127, 129, 137, 139, 142, 145, 163, 196, 201, 268, 270, 276, 280, 287, 295, 298, 313, 319, 325, 350, 351, 367, 374, 377, 379, 381, 394, 398, 416, 431, 441, 475, 508], "permittivity_that_each_adds": [0.01, 0.11, 0.01, 0.0, 0.02, 0.12, 0.01, 0.0, 0.03, 0.08, 0.15, 0.23, 0.37, 1.45, 0.73, 0.04, 0.2, 0.0, 0.01, 0.06, 0.0, 0.03, 0.11, 0.21, 0.02, 0.08, 0.1, 0.1, 0.01, 0.12, 0.04, 0.14, 0.31], "other_optical_frequencies_cm-1": [], "highest_polar_longitudinal_frequency_cm-1": 528}, "ground_state": {"method": "r²SCAN", "program": "dft", "energy_above_hull_meV_per_atom": 41, "magnetic_order": "none"}, "notes_on_the_results": {"notes": ["The k-mesh may be coarse for the vibrations. It wasn't refined further, since a small error in their forces would change the static permittivity by under 4%.", "The least direct gap is only 1.33 eV in r²SCAN, whose gaps are usually too narrow, so the electronic permittivity and the figures that grow with it may be too large. In our tests r²SCAN's ε∞ was 7% above measurement in GaAs, but 29% in Cu₂O, whose band edge has d states.", "Of the 4.92 that the ions add to the mean permittivity, 1.45 comes from the vibration at 287 cm⁻¹ (kinetic energy 74% Si and 16% Ir) and 0.73 from that at 295 cm⁻¹ (58% S, 26% Si and 17% Ir). The lowest vibration that adds 0.1 or more is at 129 cm⁻¹ (86% Ir), and adds 0.11. The polar vibrations' mean frequency, weighted by what each adds and taken over inverse squares, is 280 cm⁻¹.", "The lowest optical vibration's kinetic energy is 93% Ir, and the highest one's 87% Si and 10% S.", "The remaining notes are on the crystal's structure and ground state.", "The crystal lies 41 meV per atom above another structure of this formula, one built by analogy with a form of IrSiTe, in space group P2_1/c.", "At its size, the gap in r²SCAN is typically 20 to 40% too narrow, by our tests, and can be under half the real one."]}, "run_times": {"this_property": ["r²SCAN DFPT Γ-point phonons, permittivity and Born charges with their ground state (12 atoms, 128 k-points, further k-points of its own for the field's response): 2.3 min on 16 vCPUs (Intel Xeon)."]}}